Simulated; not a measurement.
{"formula": "Sr2N", "space_group": "P-3m1", "property": "plasma frequency and Fermi velocity", "method": {"name": "r²SCAN+rVV10", "program": "The DFT code and BoltzTraP2 26.3.1", "known_error": "In our tests on 28 metals, its plasma frequencies missed the measured ones by 13% in the median and were mostly too high, most of all in the magnets Fe and FeSn, at 1.7 and 2.6 times the measured."}, "notes": ["BoltzTraP2 interpolated the bands from 294 irreducible k-points. The sums over the Fermi surface are at 300 K, without spin–orbit coupling. The plasma frequency is Drude's, unscreened. All electrons are taken to have one mean free path λ, which isn't calculated. Correlations that make electrons heavier are left out."], "structure": {"cell": {"a": 3.816, "c": 6.985}, "sites": [["Sr", "2d", "1/3", "2/3", 0.1953], ["N", "1a", 0, 0, 0]], "relaxed_in": "r²SCAN+rVV10", "starting_structure": "a calculated one from the Open Quantum Materials Database"}, "values": {"plasma_frequency_eV": 2.66, "rms_fermi_velocity_1e5_m_per_s": 5.33, "resistivity_times_mean_free_path_1e-16_ohm_m2": 37.0, "lowest_plasma_frequency_eV": 1.03, "highest_plasma_frequency_eV": 3.18, "resistivity_times_mean_free_path_along_best_axis_1e-16_ohm_m2": 25.9, "resistivity_times_mean_free_path_along_worst_axis_1e-16_ohm_m2": 251}, "ground_state": {"method": "r²SCAN+rVV10", "program": "dft", "energy_above_hull_meV_per_atom": 0, "magnetic_order": "none"}, "notes_on_the_results": {"notes": ["The plasma frequency is 3.18 eV in the ab plane and 1.03 along c, with a root mean square of 2.66. On their own k-mesh, these sums have 0.28 states per eV and atom at the Fermi level.", "The resistivity times λ is 25.9 × 10⁻¹⁶ Ω m² in the ab plane and 251 along c, with a harmonic mean of 37.0."]}, "run_times": {"this_property": ["r²SCAN+rVV10 single point with band energies, 3 runs (3 atoms, 576 k-points): from 5 s (bands at 107 k-points) to 18 s (bands at 320 k-points) on 4 vCPUs (AMD EPYC), summing to 30 s.", "BoltzTraP2, band interpolation and Boltzmann transport, 2 runs (3 atoms, 1 band): 3 s (107 irreducible k-points) and 3 s (294 irreducible k-points) on 4 vCPUs (Intel Xeon).", "Together these used 2.4 vCPU-minutes."]}}